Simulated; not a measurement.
{"formula": "CsPuCl14", "space_group": "C2", "property": "magnetic ordering temperature, exchange couplings and magnons", "method": {"name": "r²SCAN linear response, with a classical Monte Carlo", "program": "The DFT code and UppASD 6.0.2", "known_error": "Our tests had too few crystals with such spins to give its error, but a weak ferromagnet's temperature can be over ten times too high."}, "notes": ["These values belong to the calculated collinear order, which may well not be the real one, and another order would have others.", "The spins are turned slightly, with all the electrons free to relax, and the energy is mapped on E = −Σ J e·e over pairs of unit vectors, so a positive J favours parallel spins.", "The response is on a k-mesh of 216 points, with 172 empty bands and a smearing of 0.1 eV.", "The Curie–Weiss temperature is much rougher than an ordering temperature, and can have the wrong sign where couplings compete.", "The remaining notes are on the crystal's structure and ground state.", "A partly filled 5f shell has several states in r²SCAN, and a calculation can end in one that is up to 0.1 eV per atom above the lowest, with another gap and another ranking of the magnetic orders.", "r²SCAN+rVV10 can give a metal moments that are too large, or that the real one lacks, and can choose the wrong order."], "caution": "Some of these results are doubtful; see the notes after them.", "structure": {"cell": {"a": 9.288, "b": 14.278, "c": 7.409, "beta": 100.44}, "sites": [["Cs", "2a", 0, 0, 0], ["Pu", "2a", 0, 0.6721, 0], ["Cl", "2b", 0, -0.054, 0.5], ["Cl", "2b", 0, 0.4494, 0.5], ["Cl", "4c", 0.055, 0.2297, 0.7979], ["Cl", "4c", 0.104, 0.6748, 0.3326], ["Cl", "4c", 0.1288, 0.1803, 0.3586], ["Cl", "4c", 0.1843, 0.7964, 0.9499], ["Cl", "4c", 0.1584, 0.5408, 0.9319], ["Cl", "4c", 0.2546, 0.9144, 0.4916]], "relaxed_in": "r²SCAN+rVV10", "starting_structure": "a calculated one from the Alexandria database"}, "values": {"curie_temperature_K": null}, "ground_state": {"method": "r²SCAN+rVV10", "program": "dft", "energy_above_hull_meV_per_atom": 114, "magnetic_order": "ferromagnetic", "kind_of_order_is_decided_in_this_method": false}, "notes_on_the_results": {"notes": ["Because of the f moments of Pu, none of the figures below is given as a value.", "An oxide or a halide without a gap is often a false metal, whose couplings can be far from the real crystal's.", "In this calculation it is a metal. Its spins are Pu 2.79 μB, with what they induce around them. Spin–orbit coupling is left out, and the functional describes the f moments of Pu badly, so what follows may be far from the truth.", "The chief couplings in meV, each with the first atom's number of such neighbours: Pu–Pu +0.75 (2 at 7.41 Å), −0.02 (4 at 8.52 Å), +0.82 (2 at 9.29 Å), +0.30 (2 at 10.78 Å).", "All of one atom's couplings add up to: Pu +2.94 meV. The model fades them out between 7 and 14 Å, and each sum is of the faded ones, though the chief couplings are given whole.", "Cooled in UppASD, the model ends in another collinear order, 0.05 meV per spin below this order. That gain is 3.6% of the cooled state's energy. In that state the Pu–Pu pairs at 8.52 Å that are parallel in this order have a mean cosine of −1.00, and the Pu–Pu pairs at 10.72 Å that are parallel in this order have a mean cosine of −1.00.", "In a classical Monte Carlo (UppASD) the cooled state orders at 6.8 K, against 12 K in mean field. That state isn't the collinear order that was calculated. The order's stiffness depends on distant couplings, which fade out of the model between 7 and 14 Å, so the Monte Carlo's figure is rough. The Curie–Weiss temperature is +11 K.", "The remaining notes are on the crystal's structure and ground state.", "The crystal's relaxation moved far from the starting structure.", "The ground state's moments on plutonium are the spins alone, without the orbital moments that spin–orbit coupling brings. The real moments on plutonium, and their order, may be quite different, or they may vanish.", "The magnetic order is undecided, since the lowest states are too close to rank with confidence.", "r²SCAN puts the filled 5f levels of plutonium too high and the empty ones too low, which can close a gap, and then makes its magnetic order unreliable. Such salts are usually insulators, so the real crystal may well have a gap."]}, "run_times": {"this_property": ["r²SCAN single point (16 atoms, 36 k-points, spin-polarised, light settings): 37 s on 16 vCPUs (Intel Xeon).", "r²SCAN single point with exchange couplings (16 atoms, 216 k-points, spin-polarised): 18 min on 32 vCPUs (Intel Xeon).", "UppASD, classical Heisenberg Monte Carlo temperature scan with the model's ground state (1 spin and 10 couplings per cell, supercells of some thousands of spins): 29 s on 16 vCPUs (AMD EPYC).", "Together these used 9.8 vCPU-hours."]}}